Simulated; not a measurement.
{"material": "amorphous SiO₂/largely crystalline HfO₂ with an oxide layer of 75% Nb and 25% Y", "family": "dipole layers between amorphous silica and largely crystalline hafnia", "design": {"dopant": "Y", "codopant": "Nb", "share": 75}, "added_cations_1e14_per_cm2": {"Nb": 5.44, "Y": 1.81}, "method": "Learned potentials made this structure. NEP89 quenched the two films, and PET-MAD relaxed them, and then, with every mass set to 25 u, melted the middle of the stack at 5000 K, held it at 3200 K for 4.5 ps, cooled it to 1400 K in 9 ps and then to 100 K, and relaxed it. r²SCAN at 500 eV (PAW, Γ point, dipole correction) then relaxed it for up to 12 steps, towards 0.12 eV/Å. Atoms tagged 0 stayed where the potentials put them, and those tagged 2 moved as one body. The undoped stacks' and crystalline oxides' values were calculated beforehand in the DFT code, with the same PAW files. A threshold shift is the vacuum step of a blank, which is the same stack with a layer of HfO₂, less this stack's.", "check_against_measurements": "This method missed its check: for six elements, differences between mean shifts were 0.32 V off, where 0.25 was allowed and predicting no change gives 0.44. That supports a large change's direction, and not its size. The other quantities are unchecked. No measured shift was compared for Nb. Measured with Y alone, in other stacks: −0.14 V for 0.1 nm of its oxide, and −0.22 V for 0.7 nm (Zheng et al., IEEE Transactions on Electron Devices, 2022).", "limits": "There is no silicon channel, gate metal or fixed charge, and the layer was put at the interface by hand. The potentials have no explicit long-range electrostatics. PET-MAD's energies favour large dipoles more than r²SCAN's do, so it probably exaggerates differences between layers. The slab's free faces can set its gap. The melt's height is fixed by an assumed volume for each oxide, which the added thickness mostly repeats.", "note": "This is one small glass. Its step scatters from glass to glass by 0.6 to 1.2 V, depending on the layer, so only the mean of many is a prediction. A state's shares are as the DFT code divides it among the atoms, and another division would give other shares.", "zero_of_the_shifts": "The blank only adds HfO₂ to HfO₂, which should shift nothing, yet its vacuum step lies 0.26 ± 0.05 V from that of the stack with no layer, for an unknown cause. So the zero of these shifts is unsure by about that much, and those from the blank were mostly more negative than the measured ones. This layer's mean shift is negative from the blank and positive from the stack with no layer, so the calculation doesn't show which way it moves a threshold.", "threshold_shift_of_all_cells_V": {"mean": -0.268, "standard_error": 0.062, "cells": 126, "mean_from_the_stack_with_no_layer": 0.007}, "r2SCAN": {"vacuum_step_hafnia_less_silica_eV": -1.344, "slab_gap_eV": 3.678, "highest_filled_state_shares": {"O": 0.95, "Si": 0.03, "Hf": 0.0, "Nb": 0.01, "Y": 0.01}, "lowest_empty_state_shares": {"O": 0.33, "Si": 0.01, "Hf": 0.03, "Nb": 0.63, "Y": 0.01}, "threshold_shift_V": -0.24, "largest_force_left_eV_per_angstrom": 0.078, "dopants": {"Nb": {"effective_coordination_number": 4.37, "oxygen_bond_angstrom": 1.907, "share_of_its_oxygens_on_Si": 0.24, "share_of_its_oxygens_on_Hf": 0.52}, "Y": {"effective_coordination_number": 5.64, "oxygen_bond_angstrom": 2.271, "share_of_its_oxygens_on_Si": 0.23, "share_of_its_oxygens_on_Hf": 0.46}}, "Si_O_Si_bridges": 44, "oxygens_on_one_Si": 8, "O_O_bonds": 0}, "structure_from_the_learned_potentials": {"cell_angstrom": [10.5, 10.5, 30.0], "elements": "O O Si O O O O Si O O O Si O O O Si O Si Si O O O O O O O Si O Si Si O O O Si O O Si O Si O Si O O O O Si O O Si O Si O O O O Si O O Si O O Si Si O O Si Si O Si Si O O O Hf O Hf O Hf Hf Hf Hf Hf O O O O O Hf O O O O O O O Hf O Hf O Hf O Hf O O Hf O Hf O Hf O O O Hf O O O O Hf O O O O O Hf O Hf Hf O O O Hf O Hf O O O O Hf O Hf O O O O O O O O O Nb Y O Nb O O O Nb Nb O O O O Nb Nb O O O O Y O", "tags": "01110110011110011111010011011001010100000110011000001100011110110000110111122212122222121112121122212221112212111122212212121121121111112222212111111111111111111111111111", "positions_angstrom": [[8.967, 6.445, 8.465], [1.387, 1.723, 12.623], [4.596, 3.674, 12.299], [4.92, 6.997, 9.781], [9.405, 0.626, 8.351], [0.5, 6.607, 12.196], [9.362, 5.006, 10.661], [9.169, 3.607, 6.596], [5.308, 5.463, 5.637], [7.353, 1.406, 13.014], [7.718, 9.518, 12.127], [6.804, 8.307, 11.599], [3.47, 7.338, 11.837], [7.286, 8.563, 8.229], [1.901, 3.538, 7.878], [1.585, 3.241, 12.063], [9.298, 0.691, 11.077], [2.034, 4.343, 9.258], [9.913, 10.428, 9.723], [3.156, 9.243, 9.96], [4.008, 9.13, 7.718], [3.598, 4.762, 9.47], [6.119, 5.39, 8.07], [0.86, 5.498, 9.138], [4.945, 0.746, 12.167], [0.119, 9.194, 13.325], [3.455, 10.267, 8.713], [8.776, 5.455, 13.214], [4.153, 8.142, 10.655], [6.698, 5.622, 6.518], [3.082, 10.198, 5.556], [0.936, 10.428, 10.294], [2.336, 0.606, 7.889], [7.793, 0.568, 11.695], [7.866, 4.524, 6.171], [0.344, 4.053, 12.64], [9.377, 0.523, 6.724], [7.292, 7.122, 6.162], [1.704, 3.716, 6.275], [3.676, 7.601, 5.422], [1.979, 0.696, 6.294], [3.004, 3.829, 12.562], [5.492, 9.012, 10.985], [3.804, 6.419, 7.602], [4.608, 0.813, 9.236], [5.756, 1.37, 13.464], [6.865, 1.041, 10.449], [8.884, 2.026, 6.272], [8.414, 7.812, 9.139], [9.402, 3.874, 8.181], [4.685, 5.792, 8.793], [0.396, 0.261, 6.147], [1.624, 3.302, 10.439], [5.226, 2.893, 13.579], [2.661, 4.949, 5.712], [9.754, 5.168, 9.086], [0.123, 4.007, 5.914], [4.235, 6.499, 14.494], [8.212, 6.042, 14.606], [5.247, 5.142, 12.33], [7.669, 7.44, 10.542], [7.172, 8.71, 6.595], [10.0, 5.368, 12.142], [4.966, 2.909, 10.9], [8.358, 9.813, 6.226], [4.127, 9.036, 6.101], [3.829, 6.07, 6.019], [2.122, 2.226, 5.719], [5.53, 6.206, 13.501], [5.275, 1.316, 10.644], [5.762, 9.239, 5.929], [9.582, 8.857, 9.521], [6.612, 5.654, 14.618], [7.518, 3.327, 18.786], [7.626, 2.486, 16.998], [3.83, 9.447, 23.043], [0.329, 5.566, 24.523], [2.077, 1.61, 24.146], [3.981, 8.452, 19.058], [7.326, 4.203, 23.053], [5.434, 5.698, 20.489], [2.079, 6.863, 24.151], [9.068, 5.613, 22.571], [7.33, 8.011, 24.578], [9.066, 0.362, 22.56], [0.328, 8.008, 24.574], [0.417, 7.015, 20.768], [0.328, 4.2, 23.048], [9.186, 10.391, 15.389], [1.326, 9.502, 15.726], [3.221, 1.253, 15.981], [5.581, 8.332, 22.762], [0.325, 1.281, 17.089], [2.077, 5.612, 22.568], [1.917, 9.502, 18.842], [0.054, 8.304, 19.2], [7.326, 2.758, 24.576], [7.328, 9.449, 23.043], [9.075, 3.086, 22.759], [0.538, 2.828, 18.562], [9.077, 8.333, 22.759], [0.327, 9.448, 23.045], [7.322, 0.316, 24.517], [0.288, 4.421, 20.959], [9.233, 5.678, 20.486], [2.081, 4.123, 19.059], [9.074, 1.612, 24.145], [5.576, 3.086, 22.762], [2.145, 0.506, 20.37], [5.579, 5.615, 22.569], [3.948, 1.706, 20.427], [5.776, 7.404, 19.568], [8.736, 0.859, 17.116], [7.359, 4.843, 20.879], [3.83, 0.313, 24.516], [2.08, 3.083, 22.756], [0.328, 2.756, 24.568], [9.095, 0.58, 20.451], [5.575, 0.363, 22.558], [3.828, 8.007, 24.573], [0.519, 1.685, 20.4], [2.078, 8.333, 22.759], [9.163, 4.509, 18.806], [5.58, 6.862, 24.156], [2.334, 1.648, 18.528], [3.88, 3.219, 18.946], [5.576, 1.609, 24.146], [8.748, 7.35, 19.493], [3.471, 6.898, 20.262], [0.32, 0.315, 24.516], [5.658, 0.517, 20.479], [7.387, 9.862, 20.943], [1.918, 5.65, 20.403], [5.544, 0.599, 14.853], [7.124, 1.874, 20.207], [0.212, 9.696, 20.849], [7.325, 5.566, 24.533], [9.077, 6.863, 24.155], [3.825, 2.755, 24.575], [3.828, 4.199, 23.05], [2.075, 0.36, 22.563], [8.894, 5.498, 15.976], [3.828, 5.565, 24.525], [3.808, 9.64, 20.85], [8.561, 7.647, 14.631], [2.588, 9.638, 12.709], [0.652, 4.12, 16.887], [9.088, 9.944, 18.727], [6.275, 6.778, 17.031], [1.096, 10.408, 12.232], [2.059, 7.454, 13.359], [3.818, 4.429, 20.87], [9.978, 8.776, 15.235], [7.002, 10.222, 16.9], [5.687, 4.261, 19.074], [0.888, 6.733, 15.278], [2.068, 0.261, 16.893], [0.137, 5.857, 16.73], [9.818, 8.078, 17.052], [5.127, 1.84, 17.931], [9.159, 1.971, 18.891], [6.298, 7.453, 12.862], [5.216, 0.436, 16.756], [4.676, 6.084, 16.463], [3.843, 9.678, 17.154], [5.547, 9.834, 18.864], [3.589, 7.141, 17.477], [0.904, 6.52, 18.415], [7.282, 8.361, 18.271], [4.165, 4.436, 17.067]]}, "structure_after_r2SCAN": {"cell_angstrom": [10.5, 10.5, 30.0], "elements": "O O Si O O O O Si O O O Si O O O Si O Si Si O O O O O O O Si O Si Si O O O Si O O Si O Si O Si O O O O Si O O Si O Si O O O O Si O O Si O O Si Si O O Si Si O Si Si O O O Hf O Hf O Hf Hf Hf Hf Hf O O O O O Hf O O O O O O O Hf O Hf O Hf O Hf O O Hf O Hf O Hf O O O Hf O O O O Hf O O O O O Hf O Hf Hf O O O Hf O Hf O O O O Hf O Hf O O O O O O O O O Nb Y O Nb O O O Nb Nb O O O O Nb Nb O O O O Y O", "tags": "01110110011110011111010011011001010100000110011000001100011110110000110111122212122222121112121122212221112212111122212212121121121111112222212111111111111111111111111111", "positions_angstrom": [[8.967, 6.445, 8.465], [1.395, 1.763, 12.627], [4.556, 3.745, 12.243], [4.926, 7.002, 9.772], [9.405, 0.626, 8.351], [0.532, 6.565, 12.132], [9.34, 4.988, 10.642], [9.169, 3.607, 6.596], [5.308, 5.463, 5.637], [7.423, 1.575, 12.9], [7.69, 9.65, 12.05], [6.799, 8.427, 11.519], [3.572, 7.408, 11.869], [7.286, 8.563, 8.229], [1.901, 3.538, 7.878], [1.549, 3.284, 12.072], [9.342, 0.735, 11.025], [2.027, 4.345, 9.257], [9.939, 10.426, 9.697], [3.13, 9.227, 9.937], [4.008, 9.13, 7.718], [3.584, 4.78, 9.473], [6.119, 5.39, 8.07], [0.86, 5.498, 9.138], [5.031, 0.795, 12.108], [0.146, 9.176, 13.176], [3.455, 10.267, 8.713], [8.694, 5.583, 13.106], [4.179, 8.174, 10.616], [6.698, 5.622, 6.518], [3.082, 10.198, 5.556], [0.969, 10.461, 10.239], [2.336, 0.606, 7.889], [7.822, 0.692, 11.602], [7.866, 4.524, 6.171], [0.269, 4.05, 12.648], [9.377, 0.523, 6.724], [7.292, 7.122, 6.162], [1.704, 3.716, 6.275], [3.676, 7.601, 5.422], [1.979, 0.696, 6.294], [2.969, 3.892, 12.56], [5.509, 9.096, 10.83], [3.804, 6.419, 7.602], [4.608, 0.813, 9.236], [5.836, 1.486, 13.366], [6.899, 1.173, 10.355], [8.884, 2.026, 6.272], [8.414, 7.812, 9.139], [9.402, 3.874, 8.181], [4.685, 5.792, 8.793], [0.396, 0.261, 6.147], [1.604, 3.323, 10.448], [5.246, 2.982, 13.5], [2.661, 4.949, 5.712], [9.754, 5.168, 9.086], [0.123, 4.007, 5.914], [4.125, 6.672, 14.359], [8.08, 6.224, 14.452], [5.184, 5.224, 12.218], [7.685, 7.483, 10.552], [7.172, 8.71, 6.595], [9.966, 5.38, 12.112], [4.908, 2.955, 10.853], [8.358, 9.813, 6.226], [4.127, 9.036, 6.101], [3.829, 6.07, 6.019], [2.122, 2.226, 5.719], [5.381, 6.373, 13.319], [5.3, 1.384, 10.589], [5.762, 9.239, 5.929], [9.597, 8.857, 9.51], [6.467, 5.837, 14.478], [7.648, 3.723, 18.384], [7.749, 2.815, 16.65], [3.95, 9.832, 22.734], [0.448, 5.95, 24.213], [2.197, 1.995, 23.837], [4.136, 8.712, 18.806], [7.445, 4.588, 22.744], [5.561, 6.028, 20.202], [2.198, 7.247, 23.842], [9.188, 5.998, 22.262], [7.45, 8.395, 24.268], [9.186, 0.747, 22.25], [0.448, 8.393, 24.264], [0.572, 7.394, 20.529], [0.447, 4.584, 22.739], [9.308, 10.588, 15.158], [1.338, 9.646, 15.57], [3.385, 1.4, 15.775], [5.701, 8.717, 22.453], [0.502, 1.521, 16.808], [2.197, 5.997, 22.258], [2.006, 9.814, 18.549], [0.153, 8.671, 18.99], [7.445, 3.142, 24.266], [7.447, 9.834, 22.734], [9.194, 3.471, 22.45], [0.802, 3.043, 18.26], [9.197, 8.717, 22.45], [0.446, 9.832, 22.735], [7.442, 0.7, 24.208], [0.376, 4.782, 20.607], [9.332, 6.084, 20.193], [2.234, 4.431, 18.725], [9.193, 1.997, 23.836], [5.696, 3.471, 22.452], [2.292, 0.818, 20.096], [5.699, 5.999, 22.26], [4.066, 2.048, 20.198], [5.913, 7.742, 19.32], [8.894, 1.209, 16.804], [7.486, 5.188, 20.604], [3.949, 0.698, 24.207], [2.199, 3.468, 22.447], [0.448, 3.141, 24.259], [9.196, 1.021, 20.139], [5.695, 0.748, 22.248], [3.948, 8.392, 24.264], [0.669, 2.018, 20.094], [2.198, 8.718, 22.45], [9.081, 5.159, 18.381], [5.699, 7.246, 23.846], [2.527, 1.905, 18.25], [4.041, 3.542, 18.682], [5.696, 1.993, 23.837], [8.834, 7.854, 19.433], [3.6, 7.215, 20.039], [0.44, 0.7, 24.206], [5.797, 0.897, 20.149], [7.505, 10.267, 20.633], [2.02, 5.986, 20.075], [5.681, 0.675, 14.725], [7.289, 2.229, 19.844], [0.342, 10.073, 20.576], [7.444, 5.951, 24.224], [9.196, 7.248, 23.846], [3.944, 3.14, 24.266], [3.948, 4.584, 22.74], [2.195, 0.745, 22.254], [8.738, 5.656, 15.81], [3.948, 5.95, 24.216], [3.934, 9.974, 20.539], [8.463, 7.829, 14.468], [2.618, 9.705, 12.642], [0.618, 4.368, 16.647], [9.267, 10.381, 18.453], [6.353, 7.13, 16.797], [1.124, 10.466, 12.165], [2.019, 7.521, 13.3], [3.942, 4.762, 20.562], [9.939, 8.887, 15.065], [7.181, 10.581, 16.734], [5.826, 4.612, 18.778], [0.667, 6.972, 15.178], [2.171, 0.412, 16.648], [-0.06, 6.042, 16.653], [9.668, 8.297, 16.919], [5.285, 2.099, 17.765], [9.335, 2.469, 18.561], [6.24, 7.599, 12.769], [5.324, 0.65, 16.614], [4.791, 6.315, 16.258], [3.965, 9.834, 16.918], [5.665, 10.14, 18.57], [3.673, 7.297, 17.317], [0.893, 6.788, 18.215], [7.444, 8.683, 18.003], [4.312, 4.63, 16.791]]}, "run_times": ["melt and quench of 2 cells with the learned potential PET-MAD, 64 runs (170 atoms): 3,307 to 7,091 s each on 4 vCPUs (AMD EPYC, Intel Xeon).", "r²SCAN relaxation, 127 runs (170 atoms): 112 to 1,051 s each on 16 vCPUs (AMD EPYC, Intel Xeon).", "HSE06 single point, 4 runs (170 atoms): 429 to 949 s each on 16 vCPUs (AMD EPYC, Intel Xeon)."]}